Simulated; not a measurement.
{"formula": "Rb4Ce3S8", "space_group": "R-3m", "property": "spin–orbit splittings at the band edges", "method": {"name": "r²SCAN with spin–orbit coupling", "program": "dft", "known_error": "In our tests on 11 semiconductors with no atom heavier than tellurium, r²SCAN's split-off energies were typically 5% under the measured ones (in Carrier and Wei, arXiv:cond-mat/0403409), while its gaps are usually too narrow, and its spin splittings have had only one test against measurement (Sakano et al., arXiv:1205.3005)."}, "notes": ["The bands, and so the gap, were made self-consistent with spin–orbit coupling, with no atom moved.", "The crystal has an inversion, which with time reversal keeps every level twofold, so no band's spins are split.", "Coordinates of k are in the reciprocal axes of the conventional cell.", "The remaining notes are on the crystal's structure and ground state.", "r²SCAN leaves the 4f electron of trivalent Ce at the Fermi level, which can make an insulator a metal. A partly filled 4f shell has several states in r²SCAN, and a calculation can end in one that is up to 0.1 eV per atom above the lowest."], "caution": "The crystal's structure or ground state is in some doubt; see the notes after the results.", "values": {"r²SCAN_gap_without_the_coupling_eV": 1.09, "r²SCAN_gap_with_the_coupling_eV": 0.97, "valence_top_at": "near k = (0.25, 0.38, 1)", "conduction_bottom_at": "zone-boundary point k = (0, 0, 1.5)", "valence_spin_splitting_meV": 0, "valence_spin_splitting_coefficient_α_eV_Å": 0, "conduction_spin_splitting_meV": 0, "conduction_spin_splitting_coefficient_α_eV_Å": 0}, "structure": {"cell": {"a": 8.426, "c": 24.005}, "sites": [["Rb", "3a", 0, 0, 0], ["Rb", "3b", 0, 0, 0.5], ["Rb", "6c", 0, 0, 0.3565], ["Ce", "9d", 0.5, 0, 0.5], ["S", "6c", 0, 0, 0.2243], ["S", "18h", 0.1461, 0.8539, 0.105]], "relaxed_in": "r²SCAN+rVV10", "starting_structure": "a calculated one from the Alexandria database"}, "ground_state": {"method": "r²SCAN+rVV10", "program": "dft", "energy_above_hull_meV_per_atom": 108, "magnetic_order": "none"}, "notes_on_the_results": {"notes": ["Without the coupling, neither edge is a threefold level that lies clear of the other bands, so no split-off energy is given.", "The remaining notes are on the crystal's structure and ground state.", "At its size, the gap in r²SCAN+rVV10 is typically 20 to 40% too narrow, by our tests, and can be under half the real one.", "Its Ce comes out tetravalent, with no moment, which is doubtful in a compound without N, O, F or Cl: in our tests Ce was trivalent in all 30 such compounds that had a gap and a measured structure, though most of their formulas ask for that. So the real crystal, if it exists, may have moments on Ce, and then a narrower gap or none, whatever the method's usual error."]}, "run_times": {"this_property": ["r²SCAN single point, 2 runs (15 atoms): 11 s (25 k-points) and 19 s (108 k-points) on 4 vCPUs (Intel Xeon).", "r²SCAN single point with band energies (15 atoms, 25 k-points, bands at 30 k-points): 9 s on 16 vCPUs (Intel Xeon).", "r²SCAN single point with band energies (15 atoms, 25 k-points, bands at 18 k-points): 23 s on 4 vCPUs (Intel Xeon).", "r²SCAN+SOC single point with band energies (15 atoms, 25 k-points, with a search for the band edges over many further k-points): 41 s on 16 vCPUs (Intel Xeon).", "Together these used 17 vCPU-minutes."]}}